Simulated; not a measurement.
{"formula": "LaCuOS", "space_group": "P4/nmm", "property": "point defect", "of": {"defect": "Pr on La's site"}, "method": {"name": "HSE06 supercell at one k-point, with the atoms held where r²SCAN left them after a search in PBEsol, and corrected for its size, with the 4f electrons of Pr held in the core, as many as Pr³⁺ has", "program": "VASP 6.6.1, with our DFT code for the band gap and the permittivities, and pydefect 0.10.1 for the correction", "known_error": "This sort of defect wasn't checked systematically, but donors' levels deeper than 0.1 eV were 0.3 eV from measured ones on average, and anion vacancies' 0.5 eV; any level at which the 4f shell of Pr gains or loses an electron is missing, and so is any charge that needs one."}, "notes": ["Charges from +2 to −2 were calculated, in a supercell of 64 atoms whose images lie 11.3 Å apart. There, at one mean-value k-point, away from Γ, VASP relaxed 14 defect structures with PBEsol, and then, with r²SCAN, the best at each charge that the defect held. A relaxation stops, often at its first step in the second functional, once it is predicted to gain under 4 meV more in the first or 8 meV in the second, and that gain is counted. One that runs out of steps may have up to 50 meV left. The size correction (after Kumagai and Oba) uses a static permittivity of 17 to 23 by axis.", "VASP then ran HSE06 on one of the defect's structures and on the perfect cell, with the atoms held. Those are the states that were stable in r²SCAN or might become so, and the hybrid hasn't tested any other charge. The valence-band top is the perfect cell's highest level, moved by r²SCAN's step from its k-point to the true top, and the gap of 2.9 eV is HSE06's by our DFT code.", "An electron that might trap itself beside it wasn't sought. Only the nearest neighbours are listed, so longer bonds may be left out.", "The remaining notes are on the crystal's structure and ground state.", "r²SCAN puts Cu's and Ag's filled d levels too high, so such a compound's gap is typically 0.6 to 1.1 eV too narrow, and can close."], "caution": "Some of these results are doubtful; see the notes after them.", "values": {"host_band_gap_eV": 2.89, "stable_charges": [0], "transition_levels": []}, "structure": {"origin_choice": 2, "cell": {"a": 3.98, "c": 8.536}, "sites": [["La", "2c", 0.25, 0.25, 0.3515], ["Cu", "2a", 0.75, 0.25, 0], ["O", "2b", 0.75, 0.25, 0.5], ["S", "2c", 0.25, 0.25, 0.8419]], "relaxed_in": "r²SCAN", "starting_structure": "a measured one from the Crystallography Open Database"}, "ground_state": {"method": "r²SCAN", "program": "our DFT code", "energy_above_hull_meV_per_atom": 0, "magnetic_order": "none"}, "notes_on_the_results": {"notes": ["The defect is neutral at every Fermi level, with no level found in the gap. No positive state was found to be stable in the gap. No negative state was found to be stable in the gap.", "Counting from the valence-band top, the study from r²SCAN's energies, in the same gap, has no level in the gap.", "At a charge of 0, it has 4 O at 2.35 Å and 4 S at 3.25 Å, where La had 4 O at 2.36 Å and 4 S at 3.26 Å.", "At a charge of 0, HSE06 leaves a force of 0.8 eV/Å, net of any in the perfect cell, on an atom, so that state might gain up to some tenths of an eV by relaxing.", "The 4f electrons of Pr are held in the core, so any band edge, level or trapping that they would bring is left out. Much of the conduction-band bottom lies on La, whose 4f levels r²SCAN misplaces, so the defect's levels are less sure than usual.", "HSE06 often makes so wide a gap too narrow, by a few tenths of an eV or, in the widest, by over 2 eV, so levels may lie further from one edge or both than is given, and one just inside the true gap may be missed."]}, "run_times": {"this_property": ["Our DFT code, r²SCAN single point (8 atoms, 64 k-points): 6 s on 4 vCPUs (AMD EPYC).", "Our DFT code, HSE06 single point (8 atoms, 64 k-points): 16 s on 16 vCPUs (AMD EPYC).", "Our DFT code, r²SCAN single point with band energies (8 atoms, 128 k-points, bands at 4 k-points): 6 s on 4 vCPUs (AMD EPYC).", "Our DFT code, r²SCAN DFPT Γ-point phonons, permittivity and Born charges with their ground state (8 atoms, 100 k-points, further k-points of its own for the field's response): 33 s on 16 vCPUs (AMD EPYC).", "pydefect, finite-size charge corrections, 13 runs: 2 to 4 s each on 4 vCPUs (AMD EPYC), summing to 37 s.", "Its runs, timed or not, include those on the perfect crystal, and the semilocal search for the defect's structures."]}}